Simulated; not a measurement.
{"formula": "Zn2Sn2AsP3", "space_group": "C2", "property": "point defect", "of": {"defect": "Sb on Sn's site"}, "method": {"name": "HSE06 supercell at one k-point, with the atoms held where r²SCAN left them after a search in PBEsol, and corrected for its size", "program": "VASP 6.6.1, with our DFT code for the band gap and the permittivities, and pydefect 0.10.1 for the correction"}, "notes": ["Charges from +1 to −1 were calculated, in a supercell of 48 atoms whose images lie 10.7 Å apart. There, at one mean-value k-point, away from Γ, VASP relaxed nine defect structures with PBEsol, and then, with r²SCAN, the best at each charge that the defect held. A relaxation stops, often at its first step in the second functional, once it is predicted to gain under 4 meV more in the first or 8 meV in the second, and that gain is counted. One that runs out of steps may have up to 50 meV left. The size correction (after Kumagai and Oba) uses a static permittivity of 13.2 to 13.7 by axis.", "Only the nearest neighbours are listed, so longer bonds may be left out."], "structure": {"cell": {"a": 12.781, "b": 5.695, "c": 5.71, "beta": 116.55}, "sites": [["Zn", "4c", 0.1293, 0, 0.8695], ["Sn", "4c", 0.1256, 0.512, 0.379], ["As", "2a", 0, 0.229, 0], ["P", "2b", 0, 0.7797, 0.5], ["P", "4c", 0.2501, 0.2582, 0.7693]], "relaxed_in": "r²SCAN", "starting_structure": "a calculated one from the Open Quantum Materials Database"}, "values": {"host_band_gap_eV": 1.39, "stable_charges": [1, 0], "transition_levels": [{"charges": "+1/0", "above_valence_band_eV": 1.28, "below_conduction_band_eV": 0.12}]}, "ground_state": {"method": "r²SCAN", "program": "our DFT code", "energy_above_hull_meV_per_atom": 3, "magnetic_order": "none"}, "notes_on_the_results": {"notes": ["VASP then ran HSE06 on three of the defect's structures and on the perfect cell, with the atoms held. Those are the states that were stable in r²SCAN or might become so, and the hybrid hasn't tested any other charge. The valence-band top is the perfect cell's highest level, moved by r²SCAN's step from its k-point to the true top, and the gap of 1.4 eV is HSE06's by our DFT code. These values leave out spin–orbit coupling, which narrows the ground state's gap by 0.04 eV.", "As the Fermi level rises through the gap, the defect's charge goes from +1 to 0. (+1/0) lies 1.28 eV above the valence-band top and 0.12 eV below the conduction-band bottom. No negative state was found to be stable in the gap (though the crossing (0/−1) lies only 0.17 eV inside the conduction band).", "Counting from the valence-band top, the study from r²SCAN's energies, in the same gap, has (+1/0) at 1.10 eV.", "At a charge of +1, it has 3 P at 2.53 Å and 1 As at 2.61 Å, where Sn had 3 P at 2.53 Å and 1 As at 2.60 Å. At a charge of 0, with one unpaired electron and 82% of the atoms' spin on three P, one Sb and one As, it has 3 P at 2.60 to 2.65 Å and 1 As at 2.67 Å, where Sn had 3 P at 2.53 Å and 1 As at 2.60 Å.", "The remaining notes are on the crystal's structure and ground state.", "At its size, the gap in r²SCAN is typically 20 to 40% too narrow, by our tests, and can be under half the real one."], "on_the_method": {"known_error": "Twenty donors' levels were 0.13 eV from measured ones on average, but the eight deeper than 0.1 eV were 0.3 off and the worst 1.2."}}, "run_times": {"this_property": ["Our DFT code, r²SCAN single point (8 atoms, 48 k-points): 13 s on 4 vCPUs (Intel Xeon Platinum 8488C).", "Our DFT code, HSE06 single point with band energies (8 atoms, 75 k-points, bands at 3 k-points): 86 s on 16 vCPUs (Intel Xeon).", "Our DFT code, r²SCAN single point with band energies (8 atoms, 5×5×5 k-mesh, bands at 4 k-points): 14 s on 4 vCPUs (Intel Xeon).", "Our DFT code, r²SCAN DFPT Γ-point phonons, permittivity and Born charges with their ground state (8 atoms, 128 k-points, 9×9×9 k-mesh for the density and further k-points of its own for the field's response): 2.2 min on 16 vCPUs (AMD EPYC).", "pydefect, finite-size charge corrections, 14 runs: 2 to 4 s each on 4 vCPUs (AMD EPYC), summing to 33 s.", "Its runs, timed or not, include those on the perfect crystal, and the semilocal search for the defect's structures."]}}